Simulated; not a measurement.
{"formula": "Sc2FeGe2", "space_group": "Pbam", "property": "Bader charges", "method": {"name": "r²SCAN, with Bader's analysis of the density", "program": "our DFT code", "known_error": "In our tests on over 100 crystals, our DFT code's and VASP's mean charges of an element differed by 0.01 e in the median, and by about 0.3 e at most, in perchlorates, where our DFT code's match a calculation with all the electrons."}, "notes": ["A Bader charge is not an oxidation state: in a salt it's usually smaller, and in an alloy it also counts how the atoms share the space.", "Our own script averages the atoms' charges, and gives any maximum of the density on a bond between two like atoms of a non-metal or metalloid to those atoms.", "Electrons between the atoms, as in an electride, count as an atom's unless the density has a maximum there.", "The remaining notes are on the crystal's structure and ground state.", "r²SCAN puts the magnetic metals Cr, Fe and Co too low in energy beside many of their compounds, so one that has been made can seem unstable, most of all where that element is among its competing phases.", "r²SCAN can give a metal moments that are too large, or that the real one lacks, and can choose the wrong order."], "caution": "The crystal's structure or ground state is in some doubt; see the notes after the results.", "values": {"mean_charges_e": {"Sc": 1.48, "Fe": -0.3, "Ge": -1.34}, "mean_basin_volumes_Å3": {"Sc": 11.6, "Fe": 18.2, "Ge": 22.8}}, "structure": {"cell": {"a": 6.425, "b": 6.624, "c": 4.091}, "sites": [["Sc", "4g", 0.1933, 0.35, 0], ["Fe", "2b", 0, 0, 0.5], ["Ge", "4h", 0.1344, 0.6411, 0.5]], "relaxed_in": "r²SCAN", "starting_structure": "a calculated one from the Alexandria database"}, "ground_state": {"method": "r²SCAN", "program": "our DFT code", "energy_above_hull_meV_per_atom": 74, "magnetic_order": "antiferromagnetic"}, "notes_on_the_results": {"notes": ["The remaining notes are on the crystal's structure and ground state.", "The crystal's relaxation began in space group P4/mbm with 10 atoms in the primitive cell, and didn't keep that symmetry.", "Another structure of this formula, one built by analogy with a form of Sc₂FeSi₂, in space group C2/m, lies 30 meV per atom below the crystal.", "The pattern of the opposed spins is in doubt, since the order that was lowest in rougher runs seems to lack a change of structure by which the ground state gained.", "Against the structure on which the magnetic orders were first compared, the lowest one's relaxation strains the crystal by up to 2.4% and shifts atoms by up to 0.20 Å."]}, "run_times": {"this_property": ["Our DFT code, r²SCAN single point with Bader charges (20 atoms, 252 k-points, spin-polarised): 2.1 min on 16 vCPUs (Intel Xeon)."]}}